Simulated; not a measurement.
{"formula": "Ta2Ru5Si", "space_group": "Pbam", "property": "optical response and colour of a metal", "method": {"name": "r²SCAN", "program": "dft", "known_error": "In our tests on 21 metals, its reflectance near 633 nm missed the measured one by 4 percentage points in the median, but by 19 to 28 in copper, TiN and AuAl₂, and in an earlier test by 38 in VN."}, "notes": ["The spectrum is that of independent particles, without local fields or spin–orbit coupling. The free electrons' damping isn't calculated, but taken as 0.1 eV. The transitions between bands are smeared by 0.1 eV, and their lifetimes, which would smooth peaks and dips, are left out.", "A reflectance is a flat surface's at normal incidence, and the colour is that of its mirror reflection in daylight. They and ε are means over polarisations. The film is free-standing and has that mean ε, and the sunlight is AM1.5G. The sphere is far smaller than the wavelength, and a value for a range is a mean over photon energy. The dip is the lowest clear local minimum from 390 to 750 nm, and its place is only rough.", "The lowest plasmon is taken as the first energy at which ε₁ rises through zero with an ε₂ under 2, or under 5 if that zero is sharp."], "values": {"unscreened_plasma_energy_of_free_electrons_eV": 3.21, "least_unscreened_plasma_energy_over_polarisations_eV": 2.74, "polarisation_of_plasmon_and_onset": "along c", "lowest_plasmon_eV": null, "interband_onset_eV": null, "reflectance_percent": {"450 nm": 57, "550 nm": 52, "633 nm": 50, "650 nm": 50}, "permittivity_at_633_nm": {"ε1": 15, "ε2": 21}, "dip_in_reflectance": {"wavelength_nm": 610, "reflectance_percent": 49}, "interband_ε2": {"0.5 eV": 62, "0.75 eV": 41, "1 eV": 34, "1.25 eV": 32, "1.5 eV": 26, "2 eV": 21, "3 eV": 32, "5 eV": 16}, "colour_CIELAB": {"L*": 77, "a*": 0, "b*": -5, "C*": 5}, "sunlight_absorbed_by_an_opaque_piece_percent": 45, "daylight_through_a_10_nm_film_percent": 17, "width_of_hyperbolic_range_eV": 0.0, "absorption_of_a_small_sphere_in_water_um2_per_um3": {"400 to 700 nm": 6.3, "700 to 1350 nm": 3.9}, "mean_interband_ε2_from_800_to_2500_nm": 37}, "structure": {"cell": {"a": 5.351, "b": 10.355, "c": 4.122}, "sites": [["Ta", "4g", 0.1609, 0.1389, 0], ["Ru", "2b", 0, 0, 0.5], ["Ru", "4g", 0.1736, 0.3932, 0], ["Ru", "4h", 0.1037, 0.7378, 0.5], ["Si", "2d", 0, 0.5, 0.5]], "relaxed_in": "r²SCAN", "starting_structure": "a guess, made by putting other elements into another crystal's structure, and relaxing or resizing it with learned potentials"}, "ground_state": {"method": "r²SCAN", "program": "dft", "energy_above_hull_meV_per_atom": 0, "magnetic_order": "none"}, "notes_on_the_results": {"notes": ["The free electrons' plasma energy is 3.21 eV (3.2 along a, 2.7 along b and 3.6 along c). The plasmon is given for light polarised along c, where the crystal conducts best. That polarisation's ε₁ first rises through zero at 0.54 eV, but with an ε₂ of 33 that is too damped to count as a plasmon. That polarisation has no plasmon up to 24 eV.", "Up to 8 eV, the mean ε₂ of the transitions between bands has a local peak of 33 at 2.9 eV. For light polarised along c, the ε₂ of the transitions between bands is already over 1 at 0.3 eV, the lowest energy that is looked at, so no onset is given.", "The absorption of a small sphere of it in water has no strong, clear peak between 0.5 and 5 eV, but rises to 32 μm² per μm³ by 5 eV. The sphere's plasmon needs ε₁ near −3.5 and a small ε₂.", "From 0.32 eV to 1.02 eV, ε₁ is negative for one polarisation and positive for another, and that is the widest of several such stretches. But to count as hyperbolic it has to be larger in size than ε₂ in both, and no such range is 0.05 eV wide. Within that stretch it comes nearest at 0.44 eV, where ε is 0.84 + 114i along a, 22 + 73i along b and −21 + 43i along c."]}, "run_times": {"this_property": ["r²SCAN single point with independent-particle optics (16 atoms, 252 k-points, 126-point k-mesh for the optics, 253 bands, k·p interpolation between the k-points): 2.6 min on 4 vCPUs (AMD EPYC)."]}}